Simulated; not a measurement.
{"formula": "Yb8Ge3Sb5", "space_group": "I4/mmm", "property": "a calculation that gave no result", "of": {"calculation": "Bader's analysis"}, "method": {"name": "Bader's analysis, for the crystal as relaxed in r²SCAN+rVV10", "program": "dft"}, "notes": ["The remaining notes are on the crystal's structure and ground state.", "r²SCAN binds trivalent Yb too weakly, by about 0.6 eV for each Yb atom beyond its usual error, and divalent YbCl₂ by 0.4, in our tests against measurement.", "r²SCAN puts ytterbium's filled 4f states too high, which often closes a gap, and then makes its magnetic order unreliable."], "caution": "The crystal's structure or ground state is in some doubt; see the notes after the results.", "structure": {"cell": {"a": 15.793, "c": 6.76}, "sites": [["Yb", "8h", 0.375, 0.375, 0], ["Yb", "8i", 0.1859, 0, 0], ["Yb", "16k", 0.1461, 0.6461, 0.25], ["Ge", "4d", 0, 0.5, 0.25], ["Ge", "8i", 0.3815, 0, 0], ["Sb", "4e", 0, 0, 0.2424], ["Sb", "8h", 0.195, 0.195, 0], ["Sb", "8j", 0.2319, 0.5, 0]], "relaxed_in": "r²SCAN+rVV10", "starting_structure": "a measured one from the Crystallography Open Database"}, "ground_state": {"method": "r²SCAN+rVV10", "program": "dft", "energy_above_hull_meV_per_atom": 5, "magnetic_order": "ferrimagnetic", "kind_of_order_is_decided_in_this_method": false}, "notes_on_the_results": {"notes": ["The DFT code has no result, since this run didn't finish.", "The remaining notes are on the crystal's structure and ground state.", "The magnetic order is undecided, since the lowest states are too close to rank with confidence. DFT often gives a metal weak moments that the real one lacks, so this one's may not be real.", "Its moment on Yb probably comes from its 4f states lying too high, since divalent Yb has none."]}, "run_times": {"this_calculation": ["r²SCAN+rVV10 single point with Bader charges, with its SCF unconverged, 2 runs (32 atoms, 160 k-points, spin-polarised): 53 to 62 min each on 16 vCPUs (Intel Xeon).", "r²SCAN+rVV10 single point with Bader charges, out of memory (32 atoms, 160 k-points, spin-polarised): 2 s on 32 vCPUs (Intel Xeon).", "Together these used 31 vCPU-hours."]}}